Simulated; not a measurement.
{"material": "amorphous Sn₆₅Si₂₅In₁₀ oxide", "nominal_atomic_percent": {"In": 3.39, "O": 66.1, "Si": 8.47, "Sn": 22.03}, "how_its_cells_were_made": "The learned potential PET-MAD-S 1.6 cooled 6 melts of about 100 atoms (starting temperature 3400 to 4000 K) at 75 to 87 K/ps, with its pressure corrected to DFT's, to 45% of their starting temperature, and then to 300 K in a few ps. VASP, in r²SCAN+rVV10 without spin, then relaxed each glass's atoms and volume at 0 K. Springs kept the hot anions from pairing. So fast a quench leaves more disorder than a real glass has, and the composition may really crystallise or unmix.", "cell": "Number 1 of 6. One cell's values scatter about the glass's.", "atoms_in_the_cell": {"In": 4, "O": 66, "Si": 8, "Sn": 22}, "structure": {"method": "A learned potential's quench, last relaxed in r²SCAN+rVV10 by our DFT code.", "cubic_cell_side_angstrom": 10.84, "positions_angstrom": {"In": [[5.68, 1.56, 2.74], [7.9, 3.87, 0.86], [5.8, 9.21, 0.64], [0.25, 1.61, 1.43]], "O": [[0.9, 5.86, 2.37], [1.45, 3.27, 0.08], [7.24, 8.02, 9.41], [10.78, 3.62, 2.15], [4.91, 0.88, 7.72], [3.55, 5.21, 3.36], [3.23, 7.04, 8.17], [7.35, 4.9, 9.76], [9.4, 1.81, 6.23], [1.89, 1.13, 6.45], [6.43, 10.81, 9.64], [3.61, 0.29, 4.63], [3.65, 3.08, 7.04], [8.78, 5.2, 2.49], [1.17, 6.41, 10.22], [0.9, 9.97, 5.25], [4.76, 0.03, 1.7], [10.12, 10.4, 1.08], [7.17, 7.99, 6.48], [5.61, 3.52, 8.48], [6.27, 4.9, 1.92], [1.48, 8.91, 0.82], [2.85, 4.45, 9.08], [3.9, 3.91, 0.7], [7.09, 10.65, 6.87], [8.45, 7.47, 1.07], [9.23, 0.2, 9.53], [6.69, 5.75, 4.6], [3.92, 9.25, 10.68], [3.13, 8.88, 6.01], [7.0, 0.56, 4.06], [0.31, 0.06, 8.2], [3.02, 6.97, 1.29], [7.49, 10.22, 1.27], [9.4, 6.8, 5.09], [5.68, 7.41, 1.76], [10.63, 8.41, 3.09], [1.56, 5.08, 6.24], [9.21, 6.54, 7.97], [5.34, 2.82, 4.31], [6.12, 6.32, 7.81], [9.58, 5.1, 10.75], [2.12, 1.06, 2.4], [4.19, 5.63, 6.21], [1.88, 9.19, 8.99], [8.46, 2.88, 3.43], [0.73, 7.77, 7.03], [1.5, 0.59, 10.78], [7.69, 8.31, 3.47], [10.11, 8.26, 9.48], [0.24, 3.02, 8.16], [9.01, 10.02, 4.5], [1.67, 6.98, 4.51], [10.68, 1.2, 3.58], [1.94, 3.02, 4.72], [9.51, 9.04, 6.94], [10.39, 4.4, 4.58], [6.6, 2.18, 0.92], [8.0, 2.44, 8.88], [3.63, 2.1, 9.62], [4.57, 6.37, 10.19], [7.73, 4.32, 7.04], [5.35, 9.1, 8.02], [2.94, 9.13, 3.18], [5.26, 8.99, 4.55], [9.24, 2.23, 0.56]], "Si": [[9.61, 4.02, 3.25], [6.03, 10.61, 8.08], [6.43, 7.9, 7.99], [10.15, 7.91, 7.87], [4.43, 2.32, 8.21], [3.76, 9.54, 4.57], [2.96, 3.41, 10.34], [7.28, 3.84, 8.51]], "Sn": [[0.57, 4.99, 0.59], [10.32, 8.56, 5.11], [1.68, 3.15, 6.83], [8.88, 1.25, 4.48], [1.71, 0.99, 4.38], [2.87, 10.49, 1.15], [2.75, 7.65, 10.14], [7.27, 6.53, 2.7], [7.98, 6.1, 6.22], [0.23, 10.02, 10.09], [8.63, 6.7, 10.01], [2.48, 6.89, 6.36], [4.52, 5.71, 1.3], [1.64, 7.74, 2.53], [9.76, 1.54, 8.1], [1.45, 4.91, 4.13], [4.96, 4.64, 4.64], [9.0, 9.16, 2.13], [4.43, 5.44, 8.38], [1.73, 10.05, 7.13], [7.04, 9.61, 5.1], [7.84, 0.91, 10.78]]}}, "density": {"method": "The volume that VASP's r²SCAN+rVV10 gave after the learned potential's quench.", "known_error": "It was 4% from the measured density (root mean square) in 45 oxide glasses and dense films.", "g_per_cm3": 5.67}, "thermal_conductivity": {"method": "Calculated by the harmonic theory of Allen and Feldman, in r²SCAN+rVV10 without spin, by our plane-wave PAW DFT code. That relaxed the cell's atoms again at its volume, to 0.003 eV/Å, and found its force constants by perturbation theory, at 500 eV and Γ. They were interpolated to 4×4×4 wavevectors, with the long-ranged forces of the Born charges. A mode's diffusivity sums its couplings to the others by the heat flux, and we gave that sum's delta function a Gaussian's standard deviation of 1.2 meV, which is four spacings of the lower half of the modes. The modes have Bose–Einstein statistics, and the structure is frozen at every temperature. Anharmonicity, the long free paths of sound waves, any electrons' heat and a film's interfaces are left out.", "known_error": "It usually reads low, and it failed its check on films. For about 55 bulk oxide glasses at room temperature, it gave a median 0.8 of the measured value, and 0.65 to 1.1 for eight in ten. About a quarter of those were measured as diffusivities, which we multiplied by our own heat capacities. For 19 oxide and nitride films the median was 0.8 too, but that range was 0.5 to 1.6, and it predicted the changes between one laboratory's films no better than assuming none. In–Zn and In–Ga–Zn oxides read 0.45 to 0.75, and no oxide of Hf or Zr could be checked. Other temperatures are nearly unchecked, and the cold values can be much lower still, as Si₃N₄'s was at 100 K.", "at_300_k_w_per_m_k": 0.725, "along_x_y_and_z_at_300_k_w_per_m_k": [0.713, 0.745, 0.716], "by_temperature_w_per_m_k": {"100 K": 0.399, "150 K": 0.53, "200 K": 0.619, "250 K": 0.681, "300 K": 0.725, "400 K": 0.78, "500 K": 0.811, "600 K": 0.83}}, "dielectric_response": {"method": "Perturbation theory in r²SCAN+rVV10 by our DFT code, on a shifted 2×2×2 mesh, with the ions' part from the harmonic modes at Γ. One soft mode can dominate that part in a cell.", "known_error": "These weren't themselves checked against measurements. In 356 oxide cells both constants were a median 2% above those of a method in VASP, whose static constant erred by about 25% against measured oxides. That one was 1.6 to 1.8 times too high for five of nine films with much La or Zr, and only 0.4 to 0.6 of the four highest measured constants, those of Nb₂O₅, SrTa₂O₆, LaLuO₃ and a bismuth borate.", "electronic_dielectric_constant": 3.81, "static_dielectric_constant": 13.2, "mean_born_charges_e": {"In": 3.44, "O": -1.96, "Si": 3.31, "Sn": 4.06}}, "run_times": ["r²SCAN+rVV10 relaxation, perturbation theory with a field and Allen–Feldman sums in our DFT code (100 atoms): 615 s on 16 vCPUs (AMD EPYC)."]}